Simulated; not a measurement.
{"formula": "RbTmO2", "space_group": "R-3m", "property": "elastic stiffness", "method": {"name": "r²SCAN, from the stresses under strains of about 1% with the atoms relaxed, at 0 K", "program": "our DFT code", "known_error": "In our tests of r²SCAN on semiconductors and insulators without moments, the bulk modulus was typically 6% from the measured one (167 crystals), and the shear modulus 4%, mostly too high (57)."}, "notes": ["The constants are the independent ones, in Voigt's notation, with x along a and y in the plane of a and b.", "The first three moduli are a polycrystal's, as Hill's means of Reuss's and Voigt's bounds, and they give the sound speeds and the Debye temperature. The hydrostatic bulk modulus is a single crystal's, in the limit of zero pressure. The minimum conductivity is Cahill's estimate of what vibrations alone would carry in the same solid fully disordered, at high temperature, and isn't the crystal's.", "An elastically stable crystal can still have unstable vibrations.", "With 4f held in the core, any softening from those electrons' order or their response to a strain is left out. In our tests on 19 such crystals of trivalent lanthanides, eight of them elements, the bulk modulus was typically 4% from the measured one.", "The remaining notes are on the crystal's structure and ground state.", "Tm is calculated as trivalent, with its 4f electrons held in the core, so their moment and levels are left out. Its PAW file is pslibrary's, regenerated with an added f projector that was set by agreement with VASP.", "Tm's empty 4f level may really lie below the conduction band, and narrow the gap.", "The gap in r²SCAN is usually too narrow, unless a real 4f level lies inside it."], "values": {"bulk_modulus_GPa": 94.8, "shear_modulus_GPa": 57.1, "young_modulus_GPa": 143, "poisson_ratio": 0.25, "elastically_stable": true, "elastic_constants_GPa": {"C11": 212, "C12": 56.9, "C13": 37.4, "C33": 173, "C44": 36.8, "C14": 7.5}, "density_g_per_cm3": 7.27, "hydrostatic_bulk_modulus_GPa": 94.0, "bulk_modulus_bounds_GPa": [94.0, 95.7], "shear_modulus_bounds_GPa": [52.8, 61.3], "universal_anisotropy_index": 0.82, "bulk_over_shear_modulus": 1.66, "young_moduli_along_x_y_z_GPa": [190, 190, 163], "linear_compressibilities_along_x_y_z_per_TPa": [3.1, 3.1, 4.43], "longitudinal_sound_speed_km_per_s": 4.85, "transverse_sound_speed_km_per_s": 2.8, "mean_sound_speed_km_per_s": 3.11, "debye_temperature_K": 365, "minimum_lattice_thermal_conductivity_W_per_m_K": 0.9}, "structure": {"cell": {"a": 3.413, "c": 19.455}, "sites": [["Rb", "3a", 0, 0, 0], ["Tm", "3b", 0, 0, 0.5], ["O", "6c", 0, 0, 0.2244]], "relaxed_in": "r²SCAN", "starting_structure": "a measured one from the Crystallography Open Database"}, "ground_state": {"method": "r²SCAN", "program": "our DFT code", "energy_above_hull_meV_per_atom": 0, "magnetic_order_without_4f_moments": "none"}, "run_times": {"this_property": ["Our DFT code, r²SCAN relaxation in a fixed cell for the elastic constants, 4 runs (4 atoms, 338 k-points, 3 steps): 14 to 18 s each on 4 vCPUs (AMD EPYC), summing to 60 s."]}}